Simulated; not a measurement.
{"formula": "La2AuSn2", "space_group": "C2/m", "property": "magnetic moments under pressure", "method": {"name": "r²SCAN, from cells of slightly less and more volume with the shape and atoms relaxed, at 0 K", "program": "dft", "known_error": "In our tests of r²SCAN on three strongly magnetic metals, the net moment's fall with pressure was within 12% of the measured one in two of them, but three times too small in YFe₂, and in 29 crystals whose d ln m/d ln V was 1 or more, another meta-GGA found no magnetic order in half, and typically differed by a factor of two in the rest."}, "notes": ["The values leave out spin–orbit coupling.", "The remaining notes are on the crystal's structure and ground state.", "r²SCAN can give a metal moments that are too large, or that the real one lacks, and can choose the wrong order."], "caution": "The crystal's structure or ground state is in some doubt; see the notes after the results.", "values": {"log_moment_slope_with_log_volume": 0.62, "hydrostatic_bulk_modulus_GPa": 68.4}, "structure": {"cell": {"a": 11.612, "b": 4.766, "c": 11.561, "beta": 117.91}, "sites": [["La", "4i", 0.0101, 0, 0.3299], ["La", "4i", 0.1858, 0, 0.1079], ["Au", "4i", 0.277, 0, 0.66], ["Sn", "4i", 0.3537, 0, 0.4425], ["Sn", "4i", 0.4756, 0, 0.1169]], "relaxed_in": "r²SCAN", "starting_structure": "a calculated one from the Alexandria database"}, "ground_state": {"method": "r²SCAN", "program": "dft", "energy_above_hull_meV_per_atom": 36, "magnetic_order": "ferromagnetic", "kind_of_order_is_decided_in_this_method": false}, "notes_on_the_results": {"notes": ["With 2% less and more volume (steps of 0.02 in ln V), and the shape and atoms relaxed, in the same magnetic order, the pressure changes by +1.44 and −1.30 GPa, which is a bulk modulus of 68.4 GPa. Each 1% of volume changes a by 0.37%, b by 0.28% and c by 0.39%, and the angles too.", "The integral of the spin density's size, which is 0.18 μB per atom, changes by −1.13% when squeezed and by +1.33% when stretched, so d ln m/d ln V is 0.62. The net moment changes by −0.008 and +0.009 μB per formula unit.", "The remaining notes are on the crystal's structure and ground state.", "The magnetic order is undecided, since the lowest states are too close to rank with confidence."]}, "run_times": {"this_property": ["r²SCAN relaxation in a fixed cell, 7 runs (10 atoms, 450 k-points, spin-polarised): from 77 s (4 steps) to 4.8 min (5 steps) on 16 vCPUs, summing to 19 min."]}}